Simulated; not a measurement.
{"formula": "ScNiRh", "space_group": "Imma", "property": "electric field gradients and quadrupole couplings", "method": {"name": "r²SCAN", "program": "our DFT code", "known_error": "In our tests on 74 crystals, 83 quadrupole couplings of various elements lay typically 10% from the measured ones, and within 25% four times in five, though small ones can be far off."}, "notes": ["The gradients are for atoms at rest. Vzz is the tensor's principal value of largest size. A coupling is the size of eQVzz/h, for the isotope's tabulated quadrupole moment Q (Stone, IAEA, INDC(NDS)-0833, 2021).", "The gradient at Ni is less sure than the known error says. In our repeats of gradients over 0.3 × 10²¹ V/m² that passed our other checks, our DFT code's and VASP's sizes differed by over a quarter at 17 of 48 sites of Ni and 12 of 44 of Ir, against 4% of all others."], "caution": "Some of these results are doubtful; see the notes after them.", "values": {"sites": {"Sc": {"Vzz_1e21_V_per_m2": -0.62, "asymmetry": 0.95, "Vzz_axis": "along a", "isotope": "45Sc", "quadrupole_coupling_size_MHz": 3.28, "highest_NQR_line_MHz": 0.635}, "Ni": {"Vzz_1e21_V_per_m2": -2.27, "asymmetry": 0.34, "isotope": "61Ni", "quadrupole_coupling_size_MHz": 8.88, "highest_NQR_line_MHz": 4.53}, "Rh": {"Vzz_1e21_V_per_m2": -8.45, "asymmetry": 0.39}}}, "structure": {"cell": {"a": 4.804, "b": 5.233, "c": 7.05}, "sites": [["Sc", "4e", 0, 0.25, 0.6195], ["Ni", "4c", 0.25, 0.25, 0.25], ["Rh", "4a", 0, 0, 0]], "relaxed_in": "r²SCAN", "starting_structure": "a calculated one, made by putting other elements into a structure from the Materials Project or the Crystallography Open Database and relaxing it with the learned potential PET-OMat"}, "ground_state": {"method": "r²SCAN", "program": "our DFT code", "energy_above_hull_meV_per_atom": 72, "magnetic_order": "none"}, "notes_on_the_results": {"notes": ["At Ni and Rh, a coarser mesh of k-points may change the gradient by up to a quarter, or by 0.04 × 10²¹ V/m² where it is small.", "Where the asymmetry is near 1, Vzz's sign and axis say little."]}, "run_times": {"this_property": ["Our DFT code, r²SCAN single point with electric field gradients (6 atoms, 17×17×17 k-mesh): 16 s on 16 vCPUs (AMD EPYC).", "Our DFT code, r²SCAN single point with electric field gradients (6 atoms, 2,025 k-points): 31 s on 4 vCPUs (AMD EPYC).", "Together these used 6.3 vCPU-minutes."]}}